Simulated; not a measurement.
{"formula": "SrSiP2", "space_group": "I-42d", "property": "Seebeck coefficient against doping and temperature", "of": {"carriers": "holes"}, "method": {"name": "Boltzmann equation at a constant relaxation time, on r²SCAN's bands with spin–orbit coupling", "program": "The DFT code and BoltzTraP2 26.3.1", "known_error": "In our only tests with gaps over 1 eV in r²SCAN, on three oxides and TiCoSb, whose gaps reach 2.2 eV, it fell short of all 14 measured coefficients, typically by a third."}, "notes": ["BoltzTraP2 interpolated the bands from 115 k-points that symmetry leaves distinct, and misses further points near the edges by about 1 meV.", "Each mass is that of one parabolic band with as many holes and the same conductivity or Seebeck coefficient.", "The values without an axis are for grains of all orientations side by side.", "While one sign of carrier conducts, the coefficient depends on how the relaxation time changes with energy, and not on its length. The second set of values has scattering in proportion to the density of states, which in doped crystals missed measurements by more, nearly always falling short, and sometimes had the wrong sign.", "Doping only moves the Fermi level in the static crystal's bands, which is crude at 10²¹ per cm³. Phonon drag and polarons are left out, and whether the crystal can be so doped or so heated isn't calculated.", "The remaining notes are on the crystal's structure and ground state.", "The gap in r²SCAN is typically 20 to 30% too narrow, by our tests."], "caution": "Some of these results are doubtful; see the notes after them.", "values": {"net_doping_per_cm3": [1e+18, 1e+19, 1e+20, 1e+21], "seebeck_coefficient_microvolt_per_K": {"300 K": [397, 207, 68, null], "600 K": [491, 296, 125, 51], "900 K": [550, 354, 174, 78]}, "seebeck_coefficient_with_scattering_by_density_of_states_microvolt_per_K": {"300 K": [343, 159, 35, null], "600 K": [432, 238, 73, -18], "900 K": [484, 288, 108, -14]}, "seebeck_coefficient_by_axis_microvolt_per_K": {"a": {"300 K": [400, 210, 71, null], "600 K": [496, 301, 131, 55], "900 K": [558, 361, 181, 83]}, "c": {"300 K": [394, 205, 64, null], "600 K": [486, 291, 120, 45], "900 K": [543, 347, 166, 72]}}, "conductivity_over_relaxation_time_1e18_per_ohm_m_s": {"300 K": [0.06, 0.59, 5.2, null], "600 K": [0.054, 0.54, 4.8, 28], "900 K": [0.049, 0.48, 4.4, 27]}, "conductivity_over_relaxation_time_by_axis_1e18_per_ohm_m_s": {"a": {"300 K": [0.043, 0.43, 3.9, null], "600 K": [0.04, 0.4, 3.7, 24], "900 K": [0.037, 0.37, 3.5, 24]}, "c": {"300 K": [0.094, 0.92, 7.7, null], "600 K": [0.083, 0.81, 7.1, 36], "900 K": [0.072, 0.71, 6.4, 35]}}, "undoped_seebeck_coefficient_microvolt_per_K": {"900 K": 200}, "undoped_seebeck_coefficient_with_scattering_by_density_of_states_microvolt_per_K": {"900 K": 687}, "undoped_seebeck_coefficient_by_axis_microvolt_per_K": {"a": {"900 K": 43}, "c": {"900 K": 414}}, "undoped_conductivity_over_relaxation_time_1e18_per_ohm_m_s": {"900 K": 0.00051}, "undoped_conductivity_over_relaxation_time_by_axis_1e18_per_ohm_m_s": {"a": {"900 K": 0.00044}, "c": {"900 K": 0.00065}}, "undoped_carriers_of_each_sign_per_cm3": {"900 K": 6600000000000000.0}, "fermi_level_below_the_valence_band_top_eV": {"300 K": [-0.05, 0.01, 0.15, null], "600 K": [-0.17, -0.04, 0.13, 0.49], "900 K": [-0.3, -0.12, 0.09, 0.46]}, "conductivity_mass_in_electron_masses": {"300 K": [0.47, 0.48, 0.55, null], "600 K": [0.52, 0.52, 0.58, 1.0], "900 K": [0.58, 0.58, 0.64, 1.0]}, "seebeck_mass_in_electron_masses": {"300 K": [0.47, 0.48, 0.5, null], "600 K": [0.49, 0.49, 0.51, 0.86], "900 K": [0.52, 0.52, 0.55, 0.91]}, "highest_power_factor_over_relaxation_time_1e10_W_per_m_K2_s": {"300 K": 2.9, "600 K": 7.7, "900 K": 17}, "doping_at_that_power_factor_per_cm3": {"300 K": 3e+19, "600 K": 8e+19, "900 K": 1e+21}, "seebeck_coefficient_at_that_power_factor_microvolt_per_K": {"300 K": 136, "600 K": 140, "900 K": 78}, "with_a_coefficient_of_at_least_100_microvolt_per_K": {"highest_power_factor_over_relaxation_time_1e10_W_per_m_K2_s": {"900 K": 14}, "doping_at_that_power_factor_per_cm3": {"900 K": 2e+20}, "seebeck_coefficient_at_that_power_factor_microvolt_per_K": {"900 K": 127}}, "gap_of_these_bands_eV": 1.5}, "structure": {"cell": {"a": 6.85, "c": 7.84}, "sites": [["Sr", "4a", 0, 0, 0], ["Si", "4b", 0, 0, 0.5], ["P", "8d", 0.3424, 0.25, 0.125]], "relaxed_in": "r²SCAN", "starting_structure": "a calculated one from the Alexandria database"}, "ground_state": {"method": "r²SCAN", "program": "dft", "energy_above_hull_meV_per_atom": 15, "magnetic_order": "none"}, "notes_on_the_results": {"notes": ["The bands have a gap of 1.50 eV, against a gap of 1.51 eV without spin–orbit coupling.", "Within 0.3 eV of their top, the valence bands have maxima at Γ (one valley).", "The undoped values hang on the gap, and the coefficient above all on the assumption that electrons and holes have the same relaxation time. At 900 K they hold only for a perfect crystal, since a real one's defects can outnumber so few carriers. At 300 and 600 K the gap is too wide for the sums to give them.", "A null Seebeck coefficient at one doping is where the Fermi level would lie over 0.5 eV beyond the gap, which wasn't calculated.", "The highest power factor is sought among the dopings of 10¹⁷ to 10²¹ per cm³ that give the coefficient the carriers' own sign, and leave the Fermi level within 0.5 eV of the gap. At 900 K it is still rising at one of those limits. At 900 K its coefficient is under 100 μV/K in size, so the carriers' own conduction of heat would leave a poor thermoelectric.", "The remaining notes are on the crystal's structure and ground state.", "The crystal lies 15 meV per atom above another structure of this formula, one from Alexandria in space group C2/c."]}, "run_times": {"this_property": ["r²SCAN+SOC single point with band energies, 3 runs (8 atoms, 75 k-points): from 10 s (bands at 22 k-points) to 19 s (bands at 94 k-points) on 16 vCPUs (Intel Xeon), summing to 40 s.", "BoltzTraP2, band interpolation and Boltzmann transport (8 atoms, 12 bands, 115 irreducible k-points): 7 s on 4 vCPUs (AMD EPYC).", "BoltzTraP2, band interpolation and search for valleys (8 atoms, 12 bands, 115 irreducible k-points): 3 s on 4 vCPUs (AMD EPYC).", "Together these used 11 vCPU-minutes."]}}